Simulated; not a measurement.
{"formula": "SrSn4Te6", "space_group": "P1", "property": "Bader charges", "method": {"name": "r²SCAN+rVV10, with Bader's analysis of the density", "program": "our DFT code", "known_error": "In our tests on over 100 crystals, our DFT code's and VASP's mean charges of an element differed by 0.01 e in the median, and by about 0.3 e at most, in perchlorates, where our DFT code's match a calculation with all the electrons."}, "notes": ["Sites are numbered by element in the order of the structure's list, and are given only where an element's atoms differ by 0.05 e or more.", "A Bader charge is not an oxidation state: in a salt it's usually smaller, and in an alloy it also counts how the atoms share the space.", "Our own script averages the atoms' charges, and gives any maximum of the density on a bond between two like atoms of a non-metal or metalloid to those atoms.", "The values leave out spin–orbit coupling."], "caution": "The crystal's structure or ground state is in some doubt; see the notes after the results.", "values": {"mean_charges_e": {"Sr": 1.47, "Sn": 0.66, "Te": -0.69}, "charges_of_unlike_sites_e": {"Sn1": 0.69, "Sn2": 0.69, "Sn3": 0.69, "Sn4": 0.59, "Te1": -0.81, "Te2": -0.74, "Te3": -0.47, "Te4": -0.81, "Te5": -0.56, "Te6": -0.73}, "mean_basin_volumes_Å3": {"Sr": 20.4, "Sn": 27.5, "Te": 42.0}}, "structure": {"cell": {"a": 6.584, "b": 6.506, "c": 9.455, "alpha": 77.3, "beta": 76.31, "gamma": 83.43}, "sites": [["Sr", "1a", 0, 0, 0], ["Sn", "1a", 0.0875, 0.5368, 0.6503], ["Sn", "1a", 0.3386, 0.1929, 0.2315], ["Sn", "1a", 0.5983, 0.0577, 0.6539], ["Sn", "1a", 0.7262, 0.6356, 0.3169], ["Te", "1a", 0.0817, 0.5087, 0.947], ["Te", "1a", 0.1524, 0.1049, 0.6283], ["Te", "1a", 0.2738, 0.721, 0.3397], ["Te", "1a", 0.5085, 0.9309, 0.0021], ["Te", "1a", 0.6497, 0.5893, 0.6433], ["Te", "1a", 0.7489, 0.1799, 0.314]], "relaxed_in": "r²SCAN+rVV10", "starting_structure": "a calculated one from the Alexandria database"}, "ground_state": {"method": "r²SCAN+rVV10", "program": "our DFT code", "energy_above_hull_meV_per_atom": 101, "magnetic_order": "none"}, "notes_on_the_results": {"notes": ["The remaining notes are on the crystal's structure and ground state.", "The crystal's relaxation moved far from the starting structure.", "In r²SCAN+rVV10, a gap as narrow as this crystal's is often half the real one, or less."]}, "run_times": {"this_property": ["Our DFT code, r²SCAN+rVV10 single point with Bader charges (11 atoms, 120 k-points): 32 s on 16 vCPUs (AMD EPYC)."]}}